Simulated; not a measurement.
{"material": "amorphous Al₄₄Si₂₆B₁₈Mg₁₂ oxynitride with 8% N", "nominal_atomic_percent": {"Al": 17.53, "B": 7.17, "Mg": 4.78, "N": 4.81, "O": 55.34, "Si": 10.36}, "how_its_cells_were_made": "The learned potential PET-MAD-S 1.6 cooled 6 melts of about 100 atoms (starting temperature 4000 to 4400 K) at 110 to 120 K/ps, with its pressure corrected to DFT's, to 45% of their starting temperature, and then to 300 K in a few ps. VASP, in r²SCAN+rVV10 without spin, then relaxed each glass's atoms and volume at 0 K. Springs kept the hot anions from pairing. So fast a quench leaves more disorder than a real glass has, and the composition may really crystallise or unmix.", "cell": "Number 2 of 6. One cell's values scatter about the glass's.", "atoms_in_the_cell": {"Al": 18, "B": 7, "Mg": 5, "N": 5, "O": 55, "Si": 10}, "structure": {"method": "A learned potential's quench, last relaxed in r²SCAN+rVV10 by our DFT code.", "cubic_cell_side_angstrom": 10.615, "positions_angstrom": {"Al": [[7.17, 7.68, 7.96], [7.45, 4.52, 1.68], [0.0, 1.01, 2.7], [0.64, 8.64, 9.39], [2.55, 1.34, 0.27], [10.61, 4.48, 9.0], [5.45, 7.7, 5.66], [1.57, 9.51, 1.82], [8.58, 10.13, 9.41], [4.89, 2.46, 4.61], [5.7, 2.41, 8.38], [2.76, 4.99, 0.13], [9.01, 6.18, 3.14], [8.15, 9.04, 4.93], [5.47, 9.61, 8.69], [0.57, 4.05, 4.41], [2.54, 8.58, 4.56], [9.96, 5.98, 0.49]], "B": [[1.02, 3.56, 0.35], [0.16, 6.61, 7.93], [10.09, 3.55, 1.96], [8.04, 2.02, 9.1], [5.39, 0.81, 0.35], [3.97, 4.8, 8.38], [9.66, 8.73, 7.04]], "Mg": [[6.44, 10.31, 3.51], [3.81, 0.48, 5.99], [3.47, 0.82, 2.85], [3.44, 7.24, 7.53], [2.67, 3.96, 6.18]], "N": [[10.41, 7.41, 6.84], [9.47, 7.27, 1.7], [0.91, 4.93, 10.61], [7.31, 3.21, 8.9], [9.31, 4.7, 1.87]], "O": [[2.3, 3.08, 0.12], [7.26, 5.48, 3.21], [6.8, 5.2, 0.24], [7.12, 9.15, 9.07], [0.06, 3.02, 3.1], [10.38, 2.89, 8.45], [8.11, 9.38, 2.99], [5.49, 8.07, 7.48], [10.57, 7.03, 9.27], [0.47, 0.9, 4.35], [9.03, 7.5, 4.48], [9.11, 5.02, 9.74], [6.18, 1.69, 6.82], [6.24, 3.55, 4.71], [2.15, 10.0, 5.6], [2.12, 8.65, 8.32], [9.06, 9.58, 0.36], [5.62, 0.97, 9.6], [7.0, 2.87, 1.56], [8.93, 2.39, 6.23], [4.23, 9.2, 9.86], [10.19, 5.49, 4.51], [0.73, 5.39, 7.73], [10.03, 9.56, 5.84], [4.17, 1.01, 0.92], [2.23, 4.58, 4.27], [3.9, 2.93, 3.14], [8.94, 1.25, 2.24], [8.2, 0.94, 8.13], [6.36, 8.78, 4.73], [1.41, 8.83, 0.28], [6.45, 0.45, 1.22], [10.57, 9.74, 2.46], [1.14, 7.58, 4.43], [9.91, 9.38, 8.38], [0.74, 3.36, 5.99], [7.2, 6.03, 8.39], [4.9, 0.72, 4.19], [4.68, 5.39, 3.76], [3.68, 2.39, 5.86], [7.76, 0.22, 5.31], [2.85, 9.38, 3.01], [1.68, 0.8, 1.74], [3.67, 5.3, 7.15], [3.66, 5.64, 9.44], [10.61, 2.81, 0.84], [8.39, 1.38, 10.29], [3.08, 5.16, 1.78], [8.23, 8.51, 6.8], [4.41, 3.53, 8.61], [4.13, 10.36, 7.72], [2.22, 0.48, 9.45], [3.72, 7.8, 5.56], [0.54, 0.96, 6.96], [6.3, 6.17, 5.61]], "Si": [[3.07, 9.84, 8.92], [7.73, 1.31, 6.48], [7.76, 1.51, 1.23], [10.45, 7.03, 5.16], [0.65, 0.02, 5.65], [6.15, 5.13, 4.41], [7.49, 4.85, 9.44], [10.42, 2.4, 6.91], [9.22, 8.94, 1.85], [3.45, 4.51, 3.17]]}}, "density": {"method": "The volume that VASP's r²SCAN+rVV10 gave after the learned potential's quench.", "known_error": "It was 4% from the measured density (root mean square) in 45 oxide glasses and dense films.", "g_per_cm3": 2.66}, "thermal_conductivity": {"method": "Calculated by the harmonic theory of Allen and Feldman, in r²SCAN+rVV10 without spin, by our plane-wave PAW DFT code. That relaxed the cell's atoms again at its volume, to 0.003 eV/Å, and found its force constants by perturbation theory, at 500 eV and Γ. They were interpolated to 4×4×4 wavevectors, with the long-ranged forces of the Born charges. A mode's diffusivity sums its couplings to the others by the heat flux, and we gave that sum's delta function a Gaussian's standard deviation of 1.6 meV, which is four spacings of the lower half of the modes. The modes have Bose–Einstein statistics, and the structure is frozen at every temperature. Anharmonicity, the long free paths of sound waves, any electrons' heat and a film's interfaces are left out.", "known_error": "It usually reads low, and it failed its check on films. For about 55 bulk oxide glasses at room temperature, it gave a median 0.8 of the measured value, and 0.65 to 1.1 for eight in ten. About a quarter of those were measured as diffusivities, which we multiplied by our own heat capacities. For 19 oxide and nitride films the median was 0.8 too, but that range was 0.5 to 1.6, and it predicted the changes between one laboratory's films no better than assuming none. In–Zn and In–Ga–Zn oxides read 0.45 to 0.75, and no oxide of Hf or Zr could be checked. Other temperatures are nearly unchecked, and the cold values can be much lower still, as Si₃N₄'s was at 100 K.", "at_300_k_w_per_m_k": 1.03, "along_x_y_and_z_at_300_k_w_per_m_k": [1.03, 1.0, 1.05], "by_temperature_w_per_m_k": {"100 K": 0.451, "150 K": 0.669, "200 K": 0.828, "250 K": 0.944, "300 K": 1.03, "400 K": 1.14, "500 K": 1.21, "600 K": 1.25}}, "dielectric_response": {"method": "Perturbation theory in r²SCAN+rVV10 by our DFT code, on a shifted 2×2×2 mesh, with the ions' part from the harmonic modes at Γ. One soft mode can dominate that part in a cell.", "known_error": "These weren't themselves checked against measurements. In 356 oxide cells both constants were a median 2% above those of a method in VASP, whose static constant erred by about 25% against measured oxides. That one was 1.6 to 1.8 times too high for five of nine films with much La or Zr, and only 0.4 to 0.6 of the four highest measured constants, those of Nb₂O₅, SrTa₂O₆, LaLuO₃ and a bismuth borate.", "electronic_dielectric_constant": 2.6, "static_dielectric_constant": 6.82, "mean_born_charges_e": {"Al": 2.7, "B": 2.06, "Mg": 2.06, "N": -1.99, "O": -1.72, "Si": 3.13}}, "run_times": ["r²SCAN+rVV10 relaxation, perturbation theory with a field and Allen–Feldman sums in our DFT code (100 atoms): 353 s on 16 vCPUs (AMD EPYC)."]}